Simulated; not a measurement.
{"formula": "Cs2Bi2SnS6", "space_group": "C2/m", "property": "spin–orbit splittings at the band edges", "method": {"name": "r²SCAN with spin–orbit coupling", "program": "dft", "known_error": "In our tests on 11 semiconductors with no atom heavier than tellurium, r²SCAN's split-off energies were typically 5% under the measured ones (in Carrier and Wei, arXiv:cond-mat/0403409), while its gaps are usually too narrow, and its spin splittings have had only one test against measurement (Sakano et al., arXiv:1205.3005)."}, "notes": ["The bands, and so the gap, were made self-consistent with spin–orbit coupling, with no atom moved.", "The crystal has an inversion, which with time reversal keeps every level twofold, so no band's spins are split.", "Coordinates of k are in the reciprocal axes of the conventional cell.", "The remaining notes are on the crystal's structure and ground state.", "Without spin–orbit coupling, the gap in r²SCAN+rVV10 of a compound of Pb, Bi or Po can be far wider than the real one, as it is in PbTe and Bi₂Te₃.", "With spin–orbit coupling a gap in r²SCAN+rVV10 is usually too narrow, so it needn't be nearer the real one than the gap without."], "values": {"r²SCAN_gap_without_the_coupling_eV": 1.58, "r²SCAN_gap_with_the_coupling_eV": 1.4, "valence_top_at": "zone-boundary point k = (0.5, 0.5, 0)", "conduction_bottom_at": "zone-boundary point k = (0, 0, 0.5)", "valence_spin_splitting_meV": 0, "valence_spin_splitting_coefficient_α_eV_Å": 0, "conduction_spin_splitting_meV": 0, "conduction_spin_splitting_coefficient_α_eV_Å": 0}, "structure": {"cell": {"a": 6.925, "b": 11.907, "c": 8.588, "beta": 107.04}, "sites": [["Cs", "4g", 0, 0.1744, 0], ["Bi", "4h", 0, 0.3322, 0.5], ["Sn", "2c", 0, 0, 0.5], ["S", "4i", 0.2378, 0, 0.3189], ["S", "8j", 0.2212, 0.1529, 0.6839]], "relaxed_in": "r²SCAN+rVV10", "starting_structure": "a calculated one from the Alexandria database"}, "ground_state": {"method": "r²SCAN+rVV10", "program": "dft", "energy_above_hull_meV_per_atom": 19, "magnetic_order": "none"}, "notes_on_the_results": {"notes": ["Without the coupling, neither edge is a threefold level that lies clear of the other bands, so no split-off energy is given."]}, "run_times": {"this_property": ["r²SCAN single point, 2 runs (11 atoms): 15 s (30 k-points) and 30 s (135 k-points) on 4 vCPUs (Intel Xeon).", "r²SCAN single point with band energies (11 atoms, 30 k-points, bands at 78 k-points): 8 s on 16 vCPUs (Intel Xeon).", "r²SCAN single point with band energies, 2 runs (11 atoms, 30 k-points): 20 s (bands at 10 k-points) and 27 s (bands at 42 k-points) on 4 vCPUs (Intel Xeon).", "r²SCAN+SOC single point with band energies (11 atoms, 30 k-points, with a search for the band edges over many further k-points): 17 s on 16 vCPUs (Intel Xeon).", "Together these used 13 vCPU-minutes."]}}